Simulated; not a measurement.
{"defect": "Y in place of Hf", "place": "2.8 Å from the electrode's outer plane at interface 1", "stack": "amorphous HfO₂ between TiN(001) electrodes with 5.2 more O per nm²", "series": ["Y in place of the oxide's cation, in a stack of amorphous HfO₂ between TiN(001) electrodes with 5.2 more O per nm², by its depth", "Impurities in place of the oxide's cation at interface 1, in a stack of amorphous HfO₂ between TiN(001) electrodes with 5.2 more O per nm², by the element", "Y in place of the oxide's cation at the interface, for amorphous HfO₂ between electrodes, by the electrode"], "model": "The clean cell has 301 atoms and an area of 116 Å², with sides of 10.8 and 10.8 Å. It repeats the electrode and the oxide with no vacuum, so it's a shorted capacitor with two interfaces, whose outer planes of metal are 20.0 Å apart. The electrode is 5 atomic planes of rock-salt TiN(001). It has r²SCAN's lattice. The oxide has 6 O atoms beyond its formula for each interface. So thin a glass lies partly in layers along the electrodes. In r²SCAN this glass's bands lie about 0.3 eV higher in its middle than near its faces, which a charged defect feels, and which the given edges average out. The learned potential PET-MAD melted the oxide and cooled it over 19 ps to its bulk's density, with springs that kept the electrode whole and the layers from mixing. r²SCAN took the lowest of 3 such stacks, tried 14 local disturbances on it (none of the last round lowered it by over 0.06 eV), and relaxed its atoms and period. It is one model, and a real interface has many structures. A barrier comes from a straight line through the oxide's inner potentials, extended towards the metal, though in a glass they can bend. ", "method": "Plane-wave PAW DFT, with waves that fade out about a cutoff of 510 eV and end at 561, a shifted 2×2×1 k-mesh and 0.2 eV of Gaussian smearing, extrapolated to none. The meta-GGA r²SCAN relaxed all the atoms. The screened hybrid HSE06, the meta-GGA LAK and the GGA PBEsol are single points on its structures. Each functional's last run had a search for lower electronic states, and a free spin unless a note says otherwise. A hybrid gives the oxide the widest gap of these, and is the least suited to the metal. The learned potential PET-MAD relaxed 13 starts at this site. r²SCAN relaxed 4 of the resulting forms. Before r²SCAN's lowest form was chosen, another learned potential relaxed 64 distortions of the best so far, which gave no new form to try. The lattice is the clean stack's. Every formation energy includes r²SCAN's step to a 4×4×1 mesh, which is −0.08 eV. The oxide's band edges are its bulk's in the same functional, lined up by the potential at its inner atoms. A glass's lie in the tails of its bands. The cell is neutral, so any charge on the defect comes from the electrodes, whose Fermi level sets it. Every value is for this cell's 8.6 × 10¹³ defects per cm², with no correction to a lone defect. Inside the oxide that density favours smaller charges, lowers a positive defect's levels and raises a negative one's. No value has vibrations or temperature.", "known_errors": "Against 10 measured barriers for electrons, in stacks with stoichiometric interfaces, HSE06 was 1.34 eV off on average (42% of their size), mostly too low. That failed our check, as it did no better between like cases than predicting no change. Against 8 measured barriers for electrons, in stacks with oxidised interfaces, HSE06 was 0.80 eV off on average (25% of their size), mostly too low. That failed our check, as it did no better between like cases than predicting no change. A defect's shift of the barrier had the measured sign in 9 of 9 cases in HSE06, as a median over sites, though 7 of those medians were under 0.1 eV. No formation energy or size of a shift was checked. Where this model's barriers differ from a real gate's, a defect inside the oxide can take another charge there, and its energy differs by about its charge times that. In r²SCAN, doubling the cell's area (at one k-point) lowered the formation energies of charged defects inside the oxide by 0.07 to 0.21 eV in HfO₂ (four cases, averaging 3.5% of their mean size) and by 0.4 to 0.5 eV in SiO₂ (three, 23%). It moved two in amorphous Al₂O₃ by −0.1 and +0.7 eV, the second of which had rebuilt the small cell's glass, and two at an interface by up to 0.06 eV. A harder search, from other random starts, agreed within 0.02 eV in 22 of 23 sampled cases, and lowered one O vacancy in a glass by 1.4 eV (23%). Both used only PET-MAD. Further starts from another learned potential lowered 5 of 50 cases by over 0.1 eV, by a median of 0.4 eV (19%) and up to 4.8, and the method says whether this case had those. No search annealed, so a lower form can still be missed, above all in a glass.", "conventions": "A formation energy exchanges atoms with hcp Y and hcp Hf. A solid element has its r²SCAN structure and no spin, and a hybrid's energy for a metal is a doubtful zero. Edges and peaks count from the Fermi level, and the near atoms' places from the defect, with z rising through the oxide from interface 1 to 2. The barrier runs from the Fermi level to the oxide's conduction edge. The bands' shift fades towards a far electrode because the two are shorted. The barrier's shift follows that of the bands back to the nearer interface, and a positive one raises the electrode's effective work function. A peak is one in the density of Kohn–Sham states on the oxide's atoms near the defect, between −5 and +2.8 eV, and isn't a charge transition level. An orbital of both spins that lay wholly on those atoms would count as two states.", "the_site_in_the_clean_stack_in_r²SCAN": [{"atom": "Hf191", "bonds_angstrom": ["O 1.99", "O 2.10", "O 2.13", "O 2.16", "O 2.20", "O 2.28", "O 2.45", "N 2.75"], "bader_charge": 2.7}], "formation_energy_eV": {"HSE06": -0.08, "LAK": -0.09, "r²SCAN": -0.1, "PBEsol": -0.04}, "shift_of_that_barrier_eV": {"HSE06": 0.13, "LAK": 0.12, "r²SCAN": 0.12, "PBEsol": 0.1}, "agreement_of_the_functionals": {"formation_energy": "within 0.05 eV of zero in some, with a spread of 0.06 eV", "shift_of_the_barrier": "the same sign in all, with a spread of 0.03 eV, or 26% of its mean size"}, "relaxed_structure": {"r²SCAN": {"bonds_angstrom": {"Y302": {"O286": 2.2, "O283": 2.22, "O220": 2.3, "O275": 2.32, "O291": 2.35, "O268": 2.46, "O230": 2.51, "O213": 2.7, "N105": 2.88}}, "largest_move_of_a_host_atom_angstrom": {"within 5 Å": 0.37, "beyond": 0.12}, "near_atoms_angstrom": {"Y302": [0.0, 0.0, 0.0], "O286": [-0.74, -1.48, 1.45], "O283": [0.93, 1.54, 1.3], "O220": [2.06, 0.31, -0.97], "O275": [-0.15, -2.13, -0.92], "O291": [-0.5, 2.11, -0.89], "O268": [-1.78, 1.05, 1.33], "O230": [-2.32, -0.44, -0.85], "O213": [2.15, -0.85, 1.4], "N105": [-0.22, -0.01, -2.87], "Hf160": [-1.98, -2.62, 0.27], "Hf280": [-0.35, 2.77], "Hf266": [0.25, 3.28, 0.65], "Ti130": [1.89, 0.39], "Ti109": [0.16, -2.13, -2.65], "Ti123": [-0.62, -2.69], "O196": [0.06, 0.11, 3.54]}}}, "electrons": {"HSE06": {"those_edges_as_the_layer_of_defects_shifts_them_eV": {"valence": -2.64, "conduction": 2.91}, "peaks_that_it_adds_in_that_gap": "none found", "bader_electrons_gained_by_the_electrode": -0.34, "bader_charges": {"Y302": 2.27, "O286": -1.35, "O283": -1.35, "O220": -1.29, "O275": -1.21, "O291": -1.27, "O268": -1.33}, "their_changes_from_the_clean_stack": {"O286": -0.04, "O283": 0.0, "O220": 0.03, "O275": 0.03, "O291": 0.04, "O268": 0.01}, "spin_on_the_near_atoms_muB": 0.0, "shift_of_the_oxide's_bands_eV_by_distance_from_that_interface": {"5 Å": 0.12, "8 Å": 0.1, "11 Å": 0.07, "13 Å": 0.06, "16 Å": 0.05}}, "LAK": {"those_edges_as_the_layer_of_defects_shifts_them_eV": {"valence": -2.01, "conduction": 2.57}, "peaks_that_it_adds_in_that_gap": "none found", "bader_electrons_gained_by_the_electrode": -0.34, "bader_charges": {"Y302": 2.27, "O286": -1.35, "O283": -1.35, "O220": -1.29, "O275": -1.21, "O291": -1.27, "O268": -1.33}, "their_changes_from_the_clean_stack": {"O286": -0.04, "O283": 0.0, "O220": 0.03, "O275": 0.03, "O291": 0.04, "O268": 0.01}, "spin_on_the_near_atoms_muB": 0.0, "shift_of_the_oxide's_bands_eV_by_distance_from_that_interface": {"5 Å": 0.12, "8 Å": 0.09, "11 Å": 0.06, "13 Å": 0.06, "16 Å": 0.04}}, "r²SCAN": {"those_edges_as_the_layer_of_defects_shifts_them_eV": {"valence": -1.94, "conduction": 2.51}, "peaks_that_it_adds_in_that_gap": "none found", "bader_electrons_gained_by_the_electrode": -0.32, "bader_charges": {"Y302": 2.25, "O286": -1.33, "O283": -1.33, "O220": -1.26, "O275": -1.18, "O291": -1.25, "O268": -1.3}, "their_changes_from_the_clean_stack": {"O286": -0.04, "O283": 0.0, "O220": 0.02, "O275": 0.02, "O291": 0.03, "O268": 0.01}, "spin_on_the_near_atoms_muB": 0.0, "shift_of_the_oxide's_bands_eV_by_distance_from_that_interface": {"5 Å": 0.11, "8 Å": 0.09, "11 Å": 0.06, "13 Å": 0.05, "16 Å": 0.04}}, "PBEsol": {"those_edges_as_the_layer_of_defects_shifts_them_eV": {"valence": -1.69, "conduction": 2.2}, "peaks_that_it_adds_in_that_gap": "none found", "bader_electrons_gained_by_the_electrode": -0.31, "bader_charges": {"Y302": 2.17, "O286": -1.27, "O283": -1.27, "O220": -1.21, "O275": -1.13, "O291": -1.19, "O268": -1.25}, "their_changes_from_the_clean_stack": {"O286": -0.04, "O283": 0.0, "O220": 0.02, "O275": 0.02, "O291": 0.03, "O268": 0.01}, "spin_on_the_near_atoms_muB": 0.0, "shift_of_the_oxide's_bands_eV_by_distance_from_that_interface": {"5 Å": 0.1, "8 Å": 0.08, "11 Å": 0.06, "13 Å": 0.05, "16 Å": 0.04}}}, "run_times": ["search of the defect's forms with the learned potential PET-MAD (301 atoms): 189 s on 16 vCPUs (Intel Xeon).", "relaxation with r²SCAN, 5 runs (301 atoms): 154 to 819 s each on 16 vCPUs (AMD EPYC, Intel Xeon).", "single point with r²SCAN, 4 runs (301 atoms): 286 to 718 s each on 32 vCPUs (AMD EPYC, Intel Xeon).", "relaxations with a learned potential, and not DFT (301 atoms): 8 s on one shared H100.", "single point with HSE06 (301 atoms): 254 s on one H200.", "run in the DFT code that needed a larger machine (301 atoms): 4,569 s on 60 vCPUs (Intel Xeon).", "single point with HSE06 (301 atoms): 222 s on one H100.", "single point with LAK, 2 runs (301 atoms): 704 to 2,263 s each on 32 vCPUs (AMD EPYC, Intel Xeon).", "single point with PBEsol, 2 runs (301 atoms): 515 to 631 s each on 32 vCPUs (AMD EPYC)."]}